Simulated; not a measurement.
{"formula": "Cu2CdGeSe2S2", "space_group": "C2", "property": "a calculation that gave no result", "of": {"calculation": "a switching path"}, "method": {"name": "a switching path, for the crystal as relaxed in r²SCAN", "program": "The DFT code for the ground state"}, "notes": ["The remaining notes are on the crystal's structure and ground state.", "r²SCAN puts Cu's and Ag's filled d levels too high, so such a compound's gap is typically 0.6 to 1.1 eV too narrow, and can close."], "structure": {"cell": {"a": 12.092, "b": 5.626, "c": 5.64, "beta": 117.02}, "sites": [["Cu", "4c", 0.2505, 0, 0.2798], ["Cd", "2a", 0, 0.4955, 0], ["Ge", "2b", 0, 0.015, 0.5], ["Se", "4c", 0.1381, 0.7775, 0.8663], ["S", "4c", 0.1313, 0.2344, 0.4021]], "relaxed_in": "r²SCAN", "starting_structure": "a calculated one from the Open Quantum Materials Database"}, "ground_state": {"method": "r²SCAN", "program": "dft", "energy_above_hull_meV_per_atom": 12, "magnetic_order": "none"}, "notes_on_the_results": {"notes": ["The polarisation would be the change from a reference, a non-polar structure halfway to the reversed crystal, and each one that DFT was given couldn't be relaxed, or changed too far as it relaxed. The search found only far references, which take a large shear, or a shift of over 1.2 Å for some atom or 0.56 Å as a root mean square. A real crystal may well not switch by so long a route. Of six far references that were found, DFT was given only the one that a learned potential, PET-OMat, chose after relaxing each itself. No value here is the potential's."]}, "run_times": {"this_calculation": ["The learned potential PET-OMat, screening of polarisation-switching paths (8 atoms, 6 paths): 26 s on 4 vCPUs (AMD EPYC).", "r²SCAN relaxation (8 atoms, 120 k-points, 26 steps): 69 s on 4 vCPUs (AMD EPYC).", "r²SCAN relaxation, 2 runs (8 atoms): 16 s (240 k-points, 8 steps) and 16 s (560 k-points, 5 steps) on 16 vCPUs (AMD EPYC).", "r²SCAN single point (8 atoms, 560 k-points): 29 s on 4 vCPUs (AMD EPYC).", "Together these used 17 vCPU-minutes."]}}